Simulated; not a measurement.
{"formula": "TbGa3", "space_group": "P6_3/mmc", "property": "shifts of the vibrations at Γ with pressure", "method": {"name": "harmonic modes at Γ, from force constants by perturbation theory in r²SCAN, in cells with 2% less and more volume, with the shape and atoms relaxed", "program": "Our DFT code, with our own scripts for the modes and their slopes", "known_error": "In our only test on a metal, Sb, the slope was nearly twice the measured one, while in 14 insulators without moments, half of 62 measured slopes, all under 10 cm⁻¹ per GPa, were met within 0.4."}, "notes": ["A Grüneisen parameter is −d ln ν/d ln V, and a slope is that times the frequency over the bulk modulus, both at zero pressure and 0 K.", "In our tests, two codes' Grüneisen parameters differed by up to 0.15 for lines above 170 cm⁻¹, and mostly by up to 0.4 for those from 90 to 150, and none under 90 was compared. For a line near 90 cm⁻¹ that pressure softens fast, they were −5.9 and −4.4.", "In our tests on 20 non-magnetic metals in r²SCAN, 1.5 times the k-points along each axis changed the highest line's Grüneisen parameter by 3% or less in 18, and by 10 and 14% in the other two.", "The k-points can move a metal's low modes far: in our tests a denser mesh raised one by half in one metal, and made a large imaginary one real in another.", "Our tests of these vibrations against measurement had no crystal with a partly filled 4f shell in the core.", "The remaining notes are on the crystal's structure and ground state.", "Tb is calculated as trivalent, with its 4f electrons held in the core, so their moment and levels are left out. Its PAW file is pslibrary's, regenerated with an added f projector that was set by agreement with VASP."], "caution": "Some of these results are doubtful; see the notes after them.", "structure": {"cell": {"a": 6.286, "c": 4.478}, "sites": [["Tb", "2c", "1/3", "2/3", 0.25], ["Ga", "6h", 0.8552, 0.7104, 0.25]], "relaxed_in": "r²SCAN", "starting_structure": "a calculated one from the Materials Project"}, "values": {"highest_mode_slope_cm-1_per_GPa": 3.9, "highest_mode_gruneisen_parameter": 1.45, "least_gruneisen_parameter_of_modes_from_50_cm-1": 1.3, "modes": [{"frequency_cm-1": 83, "symmetry": "E2g", "allowed_in": "Raman", "gruneisen_parameter": 1.4, "slope_cm-1_per_GPa": 1.5, "kinetic_energy_and_motion": "Tb 64%, Ga 36%"}, {"frequency_cm-1": 98, "symmetry": "B1g", "allowed_in": "neither Raman nor infrared", "gruneisen_parameter": 1.9, "slope_cm-1_per_GPa": 2.4, "kinetic_energy_and_motion": "Tb 91%"}, {"frequency_cm-1": 99, "symmetry": "A2g", "allowed_in": "neither Raman nor infrared", "gruneisen_parameter": 2.1, "slope_cm-1_per_GPa": 2.7, "kinetic_energy_and_motion": "Ga 100%"}, {"frequency_cm-1": 116, "symmetry": "E2g", "allowed_in": "Raman", "gruneisen_parameter": 1.6, "slope_cm-1_per_GPa": 2.4, "kinetic_energy_and_motion": "Ga 81%, Tb 19%"}, {"frequency_cm-1": 124, "symmetry": "E1g", "allowed_in": "Raman", "gruneisen_parameter": 1.6, "slope_cm-1_per_GPa": 2.6, "kinetic_energy_and_motion": "Ga 100%"}, {"frequency_cm-1": 132, "symmetry": "A2u", "allowed_in": "infrared", "gruneisen_parameter": 2.2, "slope_cm-1_per_GPa": 3.7, "kinetic_energy_and_motion": "Tb 57%, Ga 43%"}, {"frequency_cm-1": 133, "symmetry": "B1u", "allowed_in": "neither Raman nor infrared", "gruneisen_parameter": 1.7, "slope_cm-1_per_GPa": 2.9, "kinetic_energy_and_motion": "Ga 100%"}, {"frequency_cm-1": 140, "symmetry": "E1u", "allowed_in": "infrared", "gruneisen_parameter": 1.7, "slope_cm-1_per_GPa": 3.1, "kinetic_energy_and_motion": "Ga 56%, Tb 44%"}, {"frequency_cm-1": 152, "symmetry": "B2u", "allowed_in": "neither Raman nor infrared", "gruneisen_parameter": 1.3, "slope_cm-1_per_GPa": 2.5, "kinetic_energy_and_motion": "Ga 100%"}, {"frequency_cm-1": 164, "symmetry": "E1u", "allowed_in": "infrared", "gruneisen_parameter": 1.6, "slope_cm-1_per_GPa": 3.2, "kinetic_energy_and_motion": "Ga 88%"}, {"frequency_cm-1": 168, "symmetry": "E2u", "allowed_in": "neither Raman nor infrared", "gruneisen_parameter": 1.6, "slope_cm-1_per_GPa": 3.4, "kinetic_energy_and_motion": "Ga 100%"}, {"frequency_cm-1": 178, "symmetry": "E2g", "allowed_in": "Raman", "gruneisen_parameter": 1.71, "slope_cm-1_per_GPa": 3.9, "kinetic_energy_and_motion": "Ga 83%, Tb 17%"}, {"frequency_cm-1": 186, "symmetry": "A1g", "allowed_in": "Raman", "gruneisen_parameter": 1.44, "slope_cm-1_per_GPa": 3.4, "kinetic_energy_and_motion": "Ga 100%"}, {"frequency_cm-1": 210, "symmetry": "B1g", "allowed_in": "neither Raman nor infrared", "gruneisen_parameter": 1.45, "slope_cm-1_per_GPa": 3.9, "kinetic_energy_and_motion": "Ga 91%"}], "bulk_modulus_GPa": 78, "percent_change_of_axes_for_1_percent_of_volume": {"a": 0.37, "c": 0.26}}, "ground_state": {"method": "r²SCAN", "program": "our DFT code", "energy_above_hull_meV_per_atom": 0, "magnetic_order_without_4f_moments": "none"}, "notes_on_the_results": {"notes": ["If it's really a metal, free electrons largely hide the infrared lines.", "A separate calculation of its harmonic spectrum, by frozen waves, found no imaginary mode at its own wavevectors."]}, "run_times": {"this_property": ["Our DFT code, r²SCAN relaxation in a fixed cell, 7 runs (8 atoms, 704 k-points): from 5 s (2 steps) to 6 s (3 steps) on 16 vCPUs (AMD EPYC), summing to 36 s.", "Our DFT code, r²SCAN DFPT Γ-point phonons with their ground state, 3 runs (8 atoms, 704 k-points): 6.0 to 8.3 min each on 16 vCPUs (Intel Xeon), summing to 21 min.", "Together these used 5.6 vCPU-hours."]}}